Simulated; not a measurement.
{"formula": "Cr3S4", "space_group": "C2/m", "property": "surface energy and work function", "of": {"face": "(0 0 1)", "terminations": ["S, with Cr at 0.10 Å beneath it as cut", "Cr, with S at 0.94 Å beneath it as cut"]}, "method": {"name": "r²SCAN on a slab", "program": "dft", "known_error": "In our r²SCAN tests on four faces of Fe and Ni, work functions were 0.25 to 1.0 eV too low, and Fe's mean surface energy matched measurement; other magnets' are untested."}, "notes": ["The slab was started in the crystal's magnetic order, and no other was tried at the face.", "The surface stress is rough: in our test on one face of a metal, it went from 0.8 to 1.9 N/m with the mesh and the thickness.", "The moments are sizes, for each element's outermost atoms, however deep those lie. Each is within a sphere whose radius is about 0.4 of its atom's shortest bond, so a change in that bond at the face changes the value by that alone.", "The cut breaks 18.2 Cr–S (2.44 to 2.47 Å) and 4.6 Cr–Cr (2.93 Å) bonds per nm², for the two new faces together.", "The slab's two sides differ, so its energy and stress are their means, and any pair of numbers is in the order of the terminations.", "The slab is bare and stoichiometric. A learned potential (PET-OMat) chose its cut and starting positions, from which r²SCAN relaxed it, with its middle held. A reconstruction may have been missed, and no other thickness was tried.", "The remaining notes are on the crystal's structure and ground state.", "Without a U, r²SCAN can turn an insulating sulfide or selenide with moments into a metal, as r²SCAN did GaV₄S₈ in our tests, though most such metals had no gap in HSE06 either.", "r²SCAN can give a metal moments that are too large, or that the real one lacks, and can choose the wrong order.", "r²SCAN's large moments on Cr made several metals' volumes over 5% too large in our tests."], "caution": "The crystal's structure or ground state is in some doubt; see the notes after the results.", "structure": {"cell": {"a": 12.664, "b": 3.47, "c": 5.966, "beta": 116.74}, "sites": [["Cr", "2a", 0, 0, 0], ["Cr", "4i", 0.2588, 0, 0.2795], ["S", "4i", 0.1241, 0, 0.4557], ["S", "4i", 0.3627, 0, 0.0195]], "relaxed_in": "r²SCAN", "starting_structure": "a calculated one from the Materials Project", "slab": {"atoms": 14, "thickness_A": 10.7, "surface_cell": {"a": 3.47, "b": 6.57, "gamma": 105.3}}}, "values": {"mean_surface_energy_J_per_m2": 1.05, "work_function_eV": [5.45, 3.75], "mean_tensile_surface_stress_averaged_over_directions_N_per_m": 0.8, "outer_atoms_move_out_from_slab_middle_A": [{"S": 0.04}, {"Cr": -0.38}], "moment_within_spheres_of_topmost_atoms_μB": [{"Cr": 2.69}, {"Cr": 3.12}], "their_moment_within_spheres_in_the_crystal_μB": [{"Cr": 3.19}, {"Cr": 2.62}]}, "ground_state": {"method": "r²SCAN", "program": "dft", "energy_above_hull_meV_per_atom": 0, "magnetic_order": "antiferromagnetic"}, "notes_on_the_results": {"notes": ["Another cut of this face gives 1.47 J/m².", "Another cut of this face gives 1.16 J/m², as the mean of its two sides.", "The remaining notes are on the crystal's structure and ground state.", "Against the structure on which the magnetic orders were first compared, the lowest one's relaxation strains the crystal by up to 1.9% and shifts atoms by up to 0.07 Å."]}, "run_times": {"this_property": ["The learned potential PET-OMat, first guess at the structure, which DFT may not use (14 atoms): 9 s on 4 vCPUs (AMD EPYC).", "The learned potential PET-OMat, screening and relaxations of candidate slabs, 4 runs: from 29 s (at most 96 atoms, 1 face) to 2.9 min (at most 96 atoms, 14 faces) on 16 vCPUs (AMD EPYC), summing to 4.9 min.", "r²SCAN relaxation in a fixed cell, 5 runs (spin-polarised, cell with vacuum): from 42 s (28 atoms, 33 k-points, 6 steps) to 3.1 min (28 atoms, 36 k-points, 11 steps) on 16 vCPUs (AMD EPYC), summing to 8.1 min.", "r²SCAN single point, 9 runs (spin-polarised): from 38 s (28 atoms, 80 k-points, cell with vacuum) to 2.5 min (28 atoms, 72 k-points, cell with vacuum) on 16 vCPUs (AMD EPYC), summing to 12 min.", "Together these used 6.8 vCPU-hours.", "These runs were for 5 cuts of its faces together."]}}